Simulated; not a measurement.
{"formula": "TlAg2PtBr8", "space_group": "P-1", "property": "electric field gradients and quadrupole couplings", "method": {"name": "r²SCAN+rVV10", "program": "dft", "known_error": "In our tests on 74 crystals, 83 quadrupole couplings of various elements lay typically 10% from the measured ones, and within 25% four times in five, though small ones can be far off."}, "notes": ["The gradients are for atoms at rest. Vzz is the tensor's principal value of largest size. A coupling is the size of eQVzz/h, for the isotope's tabulated quadrupole moment Q (Stone, IAEA, INDC(NDS)-0833, 2021). A site's number counts its element's sites in the structure's order.", "Spin–orbit coupling is left out, which can move the gradients at and beside Tl and Pt. In our tests it moved some heavy elements' by next to nothing, and Bi's in Bi₂Se₃ by over half.", "We haven't compared a gradient at Tl with measurement, so the known error doesn't cover it."], "caution": "Some of these results are doubtful; see the notes after them.", "values": {"sites": {"Tl": {"Vzz_1e21_V_per_m2": 17.3, "asymmetry": 0.79}, "Ag": {"Vzz_1e21_V_per_m2": -6.4, "asymmetry": 0.39}, "Pt": {"Vzz_1e21_V_per_m2": null}, "Br1": {"Vzz_1e21_V_per_m2": 52.8, "asymmetry": 0.47, "Vzz_axis": "towards a neighbouring Pt", "isotope": "79Br", "quadrupole_coupling_size_MHz": 394, "highest_NQR_line_MHz": 204}, "Br2": {"Vzz_1e21_V_per_m2": 51.2, "asymmetry": 0.23, "Vzz_axis": "towards a neighbouring Pt", "isotope": "79Br", "quadrupole_coupling_size_MHz": 382, "highest_NQR_line_MHz": 193}, "Br3": {"Vzz_1e21_V_per_m2": 53.8, "asymmetry": 0.56, "Vzz_axis": "towards a neighbouring Pt", "isotope": "79Br", "quadrupole_coupling_size_MHz": 402, "highest_NQR_line_MHz": 211}, "Br4": {"Vzz_1e21_V_per_m2": 28.4, "asymmetry": 0.83, "Vzz_axis": "towards a neighbouring Tl", "isotope": "79Br", "quadrupole_coupling_size_MHz": 212, "highest_NQR_line_MHz": 118}}}, "structure": {"cell": {"a": 6.24, "b": 6.434, "c": 8.532, "alpha": 85.26, "beta": 84.46, "gamma": 88.27}, "sites": [["Tl", "1a", 0, 0, 0], ["Ag", "2i", 0.4083, 0.443, 0.2423], ["Pt", "1b", 0, 0, 0.5], ["Br", "2i", 0.1886, 0.7877, 0.706], ["Br", "2i", 0.2594, 0.8651, 0.2895], ["Br", "2i", 0.2377, 0.2979, 0.5213], ["Br", "2i", 0.3064, 0.3314, 0.9635]], "relaxed_in": "r²SCAN+rVV10", "starting_structure": "a calculated one from the Alexandria database"}, "ground_state": {"method": "r²SCAN+rVV10", "program": "dft", "energy_above_hull_meV_per_atom": 74, "magnetic_order": "none"}, "notes_on_the_results": {"notes": ["In 10²¹ V/m², Vzz comes out as −3.44 (asymmetry 0.18) at Pt. That isn't given as a value, since it's what is left of large parts that cancel, on which our codes have disagreed.", "By Löwdin's projections, Br1's p orbital along the axis of Vzz holds 1.49 electrons, and the two across it 1.89 each on average; Br2's p orbital along the axis of Vzz holds 1.49 electrons, and the two across it 1.89 each on average; Br3's p orbital along the axis of Vzz holds 1.48 electrons, and the two across it 1.91 each on average. These counts move charge from anions to cations, so they compare only between sites with like neighbours, and to about 0.03 electron. In our tests such counts followed large changes of a gradient, but not always those of about 10%.", "At Tl and Ag, a coarser mesh of k-points may change the gradient by up to a quarter, or by 0.04 × 10²¹ V/m² where it is small.", "Where the asymmetry is near 1, Vzz's sign and axis say little.", "The remaining notes are on the crystal's structure and ground state.", "The ground state's Fermi level lies about 0.3 eV below a gap of about 0.3 eV, with 1 hole between them for every 12 atoms.", "In our runs, under 1% of the halogen-rich crystals that began from a measured structure were metals without moments. So the real crystal may distort, split its valences or take moments, and have a gap, though HSE06 seldom opened one in such a metal's own structure."]}, "run_times": {"this_property": ["r²SCAN+rVV10 single point with electric field gradients, 2 runs (12 atoms): 33 s (280 k-points) and 35 s (576 k-points) on 16 vCPUs (Intel Xeon).", "r²SCAN+rVV10 single point (12 atoms, 280 k-points): 47 s on 16 vCPUs (Intel Xeon).", "Together these used 31 vCPU-minutes."]}}